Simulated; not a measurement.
{"material": "amorphous InGaZnO₄", "defect": "Hf in place of In", "method": "These results are calculated by density functional theory, in the hybrid HSE06 unless a key names another functional. The film is modelled by 6 periodic cells, with no surface, which were chosen from 8 for a low energy and a wide gap. First the learned potential PET-MAD-S 1.6 quenched them from the melt at about 60 K/ps, with springs to keep hot anions from pairing. r²SCAN then aged each by keeping whichever of over 100 local disturbances lowered it, and r²SCAN+rVV10 relaxed it to zero stress. Plain r²SCAN then relaxed its atoms once more. Each site is a random In atom of a cell. The film only relaxes about the defect, and isn't melted or annealed with it, so an impurity that was there during growth may be bonded otherwise. Our plane-wave PAW DFT code relaxed each charge at fixed volume and spin, first in r²SCAN (500 eV) from distorted starts and from the neighbouring charges' structures, and then in HSE06 (450 eV) from the best of those, at the k-point (¼, ¼, ¼), with Γ too for the band edges. Spin–orbit coupling and zero-point motion are left out. Charged cells have Kumagai and Oba's correction, and vertical levels that of Gake et al., both in our own code, with the film's dielectric constants from perturbation theory in r²SCAN, at Γ in one to three of its cells.", "known_error": "In our tests, mostly on vacancies, H and main-group guests in oxides and nitrides, a site's thermodynamic level in HSE06 moved by 0.05 eV in VASP at the same structures (root mean square), by 0.2 in a cell four times as large, and by 0.2 with 60% more starts, which moved a mean of six sites by 0.1. Most hardly moved, and a few by 1 eV or more. Those starts moved HSE06's vertical levels by 0.4 eV, and formation energies in both HSE06 and r²SCAN by 0.2, apart from two sites in Si₃N₄. Where we compared them, HSE06's gaps of such cells lay from about 1.5 eV under measured ones (SiO₂ and AlN) to about 1 over (Nb₂O₅), so whether a level near an edge is in a real film's gap isn't settled.", "check_against_measurements": "In HSE06, eleven vertical levels in amorphous oxides were 0.9 eV from measured absorption, photoemission and detrapping energies (root mean square), which misses our bar of 0.6, though an absorption also has the attraction that these leave out. The error in a change was 1.2 eV, against 2.1 for predicting none. HSE06's thermodynamic levels in two silicate glasses failed against redox potentials in melts: under 80% of pairs were in order, and changes were worse than predicting none. A melt compensates each charge and these cells don't, and the errors follow the defect's charge, by about 1 eV for each unit.", "definitions": "A level is the Fermi level at which two relaxed charges are equal in energy, whatever barrier lies between them. A vertical level keeps the atoms of its first charge, and has no attraction between electron and hole. Each method's edges are its own highest filled and lowest empty levels of the same cell with nothing added. They can be tail states, and they and the film's own traps can lie on the miscoordinated atoms that a fast quench leaves. U is the level at which a charge gains an electron less that at which it loses one. It is given only at sites where every carrier is on or beside the defect, and the spin on the Hf changes in both steps with no bond between anions made or broken, so its mean needn't be the difference of the mean levels. A carrier counts as spread if under about half of it lies in a sphere of 15 atoms' volume. So small a cell can't hold a shallow, hydrogen-like state. A state with no unpaired electron is spin-restricted. Each method has its own state of each charge, which is the lowest that it found, except that one with a spread carrier has to be 0.7 eV lower to count, and one with a carrier trapped elsewhere 0.5 eV. Charges that weren't tried can be lower, as the film itself can trap further carriers. A bond is any contact within 0.45 Å of the covalent radii's sum that no third atom bridges at over 80°. Formation energies have the Fermi level at the method's own valence edge, and exchange atoms with hcp Hf and tetragonal In. They leave out what the glass itself gained, where undoing the defect shows a gain. If the Hf held all the change, its formal valence would be the charge plus 3. An atom's spin or share is that in its Voronoi cell.", "charges_tried": ["+1", "0", "−1"], "site": "3 of 6", "place_angstrom": [10.52, 3.91, 1.05], "bonds_of_the_In_that_was_there_in_r2scan": "O at 2.08, O at 2.15, O at 2.17, O at 2.18, O at 2.25, O at 2.27 Å", "the_host_cells_atoms_by_number_of_bonds_in_r2scan": {"Ga": {"4": 9, "5": 6}, "In": {"5": 5, "6": 10}, "O": {"3": 24, "4": 36}, "Zn": {"4": 10, "5": 5}}, "structure_before_relaxing_made_from_the_r2scan_host": {"lattice_angstrom": [[11.193, -0.262, -0.136], [-0.263, 10.803, -0.078], [-0.131, -0.079, 10.673]], "positions_angstrom": {"Ga1": [0.13, 7.38, 0.63], "Ga2": [2.57, 9.74, 6.59], "Ga3": [3.86, 1.04, 4.49], "Ga4": [5.54, 6.13, 0.78], "Ga5": [6.96, 1.76, 7.5], "Ga6": [9.32, 9.32, 11.38], "Ga7": [7.17, 3.53, 2.09], "Ga8": [4.3, 9.15, 3.38], "Ga9": [9.48, 0.46, 6.67], "Ga10": [1.56, 3.1, 3.45], "Ga11": [9.74, 8.74, 3.86], "Ga12": [3.21, 8.13, 0.65], "Ga13": [6.94, 7.1, 3.56], "Ga14": [5.36, 2.3, 10.32], "Ga15": [8.97, 8.47, 6.85], "In16": [2.09, 1.77, 6.79], "In17": [7.76, 2.2, 4.61], "In18": [4.68, 3.79, 7.03], "In19": [1.55, 6.71, 3.29], "In20": [4.29, 6.9, 5.77], "In21": [4.56, 4.21, 3.6], "In22": [0.8, 10.43, 9.0], "In23": [10.08, 5.67, 8.34], "In24": [3.47, 1.12, 1.37], "In25": [7.38, 5.16, 6.05], "In26": [1.71, 4.87, 6.41], "In27": [4.36, 10.01, 8.98], "In28": [6.05, 9.75, 5.97], "In29": [10.47, 2.58, 8.89], "O30": [6.67, 5.79, 10.16], "O31": [5.87, 8.57, 9.52], "O32": [6.16, 5.68, 4.44], "O33": [0.9, 1.2, 2.87], "O34": [2.98, 0.22, 8.07], "O35": [9.38, 7.53, 10.98], "O36": [10.04, 7.03, 6.79], "O37": [8.85, 4.21, 4.88], "O38": [2.71, 8.86, 9.72], "O39": [5.22, -0.16, 4.45], "O40": [5.42, 5.82, 7.2], "O41": [2.51, 4.77, 2.8], "O42": [8.6, 4.72, 1.95], "O43": [3.66, 4.84, 5.39], "O44": [9.15, 9.92, 8.02], "O45": [8.77, 7.16, 3.83], "O46": [5.62, 4.69, 1.85], "O47": [3.22, 7.77, 4.12], "O48": [0.42, 6.83, 9.6], "O49": [-0.2, 3.56, 3.12], "O50": [3.35, 2.34, 3.22], "O51": [8.77, 1.85, 7.92], "O52": [-0.13, 6.12, 1.99], "O53": [9.45, 4.27, 9.84], "O54": [0.45, 5.91, 4.91], "O55": [8.03, 5.49, 7.95], "O56": [7.86, 10.2, 0.2], "O57": [9.86, 1.55, 5.19], "O58": [4.2, 8.91, 6.79], "O59": [9.37, 9.59, 5.44], "O60": [5.9, 2.95, 8.68], "O61": [3.92, 3.08, 0.32], "O62": [7.15, 2.77, 0.35], "O63": [11.04, 4.04, 7.35], "O64": [5.83, 8.32, 4.36], "O65": [7.58, 0.6, 5.98], "O66": [0.3, 1.29, 7.91], "O67": [6.65, 3.17, 6.26], "O68": [9.58, 9.92, 2.47], "O69": [3.78, 6.37, 0.36], "O70": [10.19, 1.86, 0.18], "O71": [6.25, 0.13, 8.1], "O72": [2.97, 10.47, 2.74], "O73": [1.63, 8.0, 1.54], "O74": [8.46, 1.89, 2.61], "O75": [1.28, 3.08, 5.32], "O76": [-0.26, 9.97, 10.75], "O77": [1.03, 9.05, 7.35], "O78": [1.89, 1.07, 10.51], "O79": [2.33, 6.77, 6.89], "O80": [4.07, 2.02, 6.03], "O81": [2.71, 3.54, 7.93], "O82": [0.37, 8.59, 4.12], "O83": [4.63, 8.82, 1.57], "O84": [7.16, 8.22, 7.02], "O85": [6.14, 2.79, 3.45], "O86": [6.78, 7.31, 1.72], "O87": [5.08, 0.62, 0.07], "O88": [1.14, 3.99, 0.0], "O89": [2.34, 0.1, 5.33], "Zn90": [9.83, 5.36, 3.58], "Zn91": [2.28, 2.82, 9.67], "Zn92": [7.39, 9.79, 8.87], "Zn93": [10.49, 3.36, 5.53], "Zn94": [0.44, 1.03, 1.0], "Zn95": [2.74, 4.76, 0.84], "Zn96": [8.29, 6.26, 0.84], "Zn97": [6.44, 6.92, 8.48], "Zn98": [6.34, 9.05, 0.74], "Zn99": [7.48, 4.16, 9.4], "Zn100": [1.2, 10.24, 3.52], "Zn101": [8.39, 1.27, 0.77], "Zn102": [10.22, 1.29, 3.25], "Zn103": [0.48, 7.66, 5.94], "Zn104": [1.86, 7.53, 8.55], "Hf105": [10.52, 3.91, 1.05]}}, "gap_in_hse06_ev": 2.7, "gap_in_r2scan_ev": 1.5, "levels": [{"charges": "+1/0", "above_valence_edge_in_hse06_ev": null, "below_conduction_edge_in_hse06_ev": null, "notes_on_hse06": ["Here there is no value, as a carrier is spread over the cell at charge 0."]}, {"charges": "0/−1", "above_valence_edge_in_hse06_ev": null, "below_conduction_edge_in_hse06_ev": null, "notes_on_hse06": ["Here there is no value, as a carrier is spread over the cell at charge 0 and −1."]}], "states_in_hse06": [{"charge": "+1", "unpaired_electrons": 0, "lowest_of_the_charges_tried_at_fermi_levels": "throughout the gap", "formation_energy_in_r2scan_ev": -7.17, "correction_included_in_hse06_ev": 0.28, "bonds_of_the_added_Hf": "O at 1.98, O at 2.03, O at 2.06, O at 2.14, O at 2.19, O at 2.23 Å", "unpaired_electrons_tried_in_either_method": [0], "starts": {"HSE06": 1, "r²SCAN": 7}, "largest_force_ev_per_angstrom": 0.04, "relaxed_positions_of_atoms_that_moved_over_0.15_angstrom": {"Ga9": [9.31, 0.38, 6.57], "O66": [0.45, 1.38, 8.07], "O88": [1.16, 4.01, 0.16]}}, {"charge": "0", "unpaired_electrons": 1, "carriers": "some spread over the cell", "bonds_of_the_added_Hf": "O at 1.98, O at 2.02, O at 2.06, O at 2.14, O at 2.19, O at 2.23 Å", "atoms_with_most_spin": [{"atom": "In29", "spin": 0.03, "from_the_added_atom_angstrom": 3.2, "bonds": "O at 2.05, O at 2.11, O at 2.19, O at 2.21, O at 2.21 Å"}], "unpaired_electrons_tried_in_either_method": [1], "starts": {"HSE06": 2, "r²SCAN": 8}, "largest_force_ev_per_angstrom": 0.031, "relaxed_positions_of_atoms_that_moved_over_0.15_angstrom": {"Ga9": [9.35, 0.4, 6.6], "O88": [1.17, 4.03, 0.19]}}, {"charge": "−1", "unpaired_electrons": 0, "carriers": "some spread over the cell", "bonds_of_the_added_Hf": "O at 1.99, O at 2.02, O at 2.06, O at 2.13, O at 2.18, O at 2.23 Å", "other_minima": [{"uncorrected_energy_over_this_in_hse06_ev": 0.58, "unpaired_electrons": 2}], "unpaired_electrons_tried_in_either_method": [0, 2], "starts": {"HSE06": 4, "r²SCAN": 12}, "largest_force_ev_per_angstrom": 0.009, "relaxed_positions_of_atoms_that_moved_over_0.15_angstrom": {"O64": [6.01, 8.54, 4.18], "O66": [0.2, 1.2, 7.8], "O88": [1.18, 4.06, 0.24], "Zn95": [2.89, 4.76, 0.94]}}]}